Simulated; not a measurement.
{"formula": "YbClF", "space_group": "P4/nmm", "property": "refractive index and optical absorption", "method": {"name": "r²SCAN by independent particles, moved to HSE06's gap, without excitons, local fields, phonons or spin–orbit coupling", "program": "dft", "known_error": "We have no test on compounds of ytterbium, and in our tests on 54 other crystals with direct gaps over 1.2 eV, it missed the refractive index measured below the gap by 3% on average."}, "notes": ["The onsets share the error of HSE06's gap. In our tests on two compounds of divalent ytterbium, HSE06's gap without spin–orbit coupling was 0.3 and 0.85 eV narrower than the measured one.", "HSE06 puts ytterbium's filled 4f levels too high, so a gap that starts from them is too narrow, and far too narrow with the coupling.", "The remaining notes are on the crystal's structure and ground state.", "r²SCAN binds trivalent Yb too weakly, by about 0.6 eV for each Yb atom beyond its usual error, and divalent YbCl₂ by 0.4, in our tests against measurement.", "r²SCAN puts ytterbium's filled 4f states too high, so the real gap may be much wider than r²SCAN's.", "With spin–orbit coupling a gap in r²SCAN is usually too narrow, so it needn't be nearer the real one than the gap without."], "caution": "Some of these results are doubtful; see the notes after them.", "structure": {"origin_choice": 2, "cell": {"a": 3.883, "c": 6.83}, "sites": [["Yb", "2c", 0.25, 0.25, 0.2045], ["Cl", "2c", 0.25, 0.25, 0.6445], ["F", "2a", 0.75, 0.25, 0]], "relaxed_in": "r²SCAN", "starting_structure": "a calculated one from the Materials Project"}, "values": {"refractive_index_at_long_wavelengths": 1.86, "electronic_permittivity": 3.47, "refractive_index_at_589_nm": 1.91, "refractive_index_at_589_nm_by_polarisation": {"across c": 1.94, "along c": 1.86}, "birefringence_at_long_wavelengths": 0.067, "birefringence_at_589_nm": 0.083, "abbe_number": 23, "onset_of_direct_absorption_at_1_per_μm_eV": 3.3, "onset_above_band_gap_eV": 0.07, "onset_of_direct_absorption_at_10_per_μm_eV": 4.61, "direct_absorption_at_589_nm_per_μm": 0, "efficiency_of_an_ideal_solar_cell_0.5_μm_thick_by_direct_absorption_percent": 2.2}, "ground_state": {"method": "r²SCAN", "program": "dft", "energy_above_hull_meV_per_atom": 0, "magnetic_order": "none"}, "notes_on_the_results": {"notes": ["The shift to HSE06's gap, of 2.26 eV, is probably set by d or f levels. It would then be false for the other transitions, and this spectrum far from the real one.", "Every transition is moved up by 2.26 eV, which makes the least direct gap 3.25 eV, as in HSE06. That is also its band gap, to within 0.02 eV.", "The transition across r²SCAN's least direct gap, at Γ, is weak: its Kane energy 2|p|²/m is 0.08 eV, as a mean over polarisations (0.12 across c and 0.00 along c). That is summed over the 6 transitions within about 0.03 eV of the lowest. No transition at that point up to 3.0 eV higher has a mean Kane energy of 1 eV.", "Some polarisation reaches 1 per μm at 3.28 eV, and at 3.39 eV all of them do, a spread of 0.11 eV. By axis, it is first reached at 3.28 eV across c and 3.39 eV along c.", "Up to 10 eV, the mean ε₂, smoothed, has peaks of 2.1 at 4.9 eV and 2.3 at 5.6 eV.", "The shift exceeds the gap that it corrects, so the strength of the absorption near the edge is uncertain. r²SCAN misplaces the f levels of Yb, so the transitions from or to them are unreliable.", "Spin–orbit coupling, which is left out, narrows the least direct gap by 0.64 eV, and may move the onsets by as much. The Abbe number would be lower, with the edge so near to blue light. A solar cell's efficiency could be far from this one."]}, "run_times": {"this_property": ["HSE06 single point with band energies (6 atoms, 144 k-points, bands at 2 k-points): 36 s on 16 vCPUs (AMD EPYC).", "r²SCAN single point with independent-particle optics, 2 runs (6 atoms, 294 k-points): 8 s (1 k-point for the optics, 19 empty bands) and 1.8 min (32 empty bands) on 4 vCPUs (AMD EPYC).", "Together these used 17 vCPU-minutes."]}}